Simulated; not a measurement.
{"formula": "Ba2InTiTe5", "space_group": "Cmc2_1", "property": "effective masses", "method": {"name": "r²SCAN+rVV10 without spin–orbit coupling or phonons, as the bare bands' conductivity masses, averaged over each edge's carriers at 300 K", "program": "The DFT code and BoltzTraP2 26.3.1"}, "notes": ["A carrier's mass is the harmonic mean over directions.", "The distance to the next band is the least at one k-point, among the states within 0.1 eV of the edge.", "The moments are held in their order, which a real crystal may have lost at 300 K. Another order, even of nearly the same energy, can halve or double a heavy mass.", "Values are capped at 50 mₑ. A heavier mass is only rough, and the interpolation's noise can make it far too light.", "The remaining notes are on the crystal's structure and ground state.", "Without a U, the gap in r²SCAN+rVV10 of a compound with moments on an open d shell can be several times too narrow.", "r²SCAN+rVV10 can choose the wrong magnetic order, or give one to a crystal that really has none."], "caution": "Some of these results are doubtful; see the notes after them.", "structure": {"cell": {"a": 4.477, "b": 19.863, "c": 13.981}, "sites": [["Ba", "4a", 0, 0.1221, 0], ["Ba", "4a", 0, 0.1357, 0.3817], ["In", "4a", 0, 0.443, 0.253], ["Ti", "4a", 0, 0.2125, 0.6702], ["Te", "4a", 0, 0.0557, 0.6341], ["Te", "4a", 0, 0.2921, 0.0429], ["Te", "4a", 0, 0.3059, 0.3126], ["Te", "4a", 0, 0.3494, 0.6875], ["Te", "4a", 0, 0.4949, 0.9262]], "relaxed_in": "r²SCAN+rVV10", "starting_structure": "a calculated one from the Alexandria database"}, "values": {"electron_mass_mₑ": 8.8, "electron_masses_by_direction_mₑ": {"along a": 6.6, "along c": 7.4, "along b": 18}, "electron_density_of_states_mass_mₑ": 7.3, "effective_density_of_conduction_states_at_300_K_per_cm3": 5e+20, "distance_to_the_next_conduction_band_of_its_spin_eV": 0.0, "hole_mass_mₑ": 3.7, "hole_masses_by_direction_mₑ": {"along a": 1.3, "along c": 47, "along b": "over 50"}, "hole_density_of_states_mass_mₑ": 8.0, "effective_density_of_valence_states_at_300_K_per_cm3": 5.7e+20, "distance_to_the_next_valence_band_of_its_spin_eV": 0.0}, "ground_state": {"method": "r²SCAN+rVV10", "program": "dft", "energy_above_hull_meV_per_atom": 38, "magnetic_order": "antiferromagnetic", "kind_of_order_is_decided_in_this_method": false}, "notes_on_the_results": {"notes": ["Holes: 1.27 mₑ along a, 47.4 along c and 2000 along b, with a harmonic mean of 3.71. Their density-of-states mass, with all bands and valleys, is 8.01 mₑ. At the edge's own wavevector, the next band of its spin lies 0.01 eV lower. Among the states within 0.1 eV of the edge, that vertical distance falls to zero.", "HSE06 puts a band edge in another valley, so the masses may differ from these.", "The gap of these bands, 0.75 eV, is well under HSE06's, 1.42, but HSE06 can overstate the gaps of such compounds, so either may be the nearer.", "The magnetic cell is twice as large as the crystal's primitive cell. That folds the bands, so the next band can be the same one, brought from another wavevector.", "The remaining notes are on the crystal's structure and ground state.", "The magnetic order is undecided, since the lowest states are too close to rank with confidence."], "on_the_method": {"known_error": "We have no test on magnets or on bands as narrow as its electrons' and holes', whose masses depend strongly on the functional, and whose real carriers often hop as small polarons."}}, "run_times": {"this_property": ["r²SCAN+rVV10 single point with band energies, 7 runs (36 atoms, 40 k-points, spin-polarised): from 59 s (bands at 1 k-point) to 20 min (bands at 320 k-points) on 16 vCPUs (AMD EPYC), summing to 65 min.", "BoltzTraP2, band interpolation and Boltzmann transport (36 atoms, 20 bands, 325 irreducible k-points): 12 s on 4 vCPUs (AMD EPYC).", "Together these used 17 vCPU-hours."]}}